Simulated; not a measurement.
{"formula": "Ag2BeSnSe4", "space_group": "I-4", "property": "second-order optical susceptibility", "method": {"name": "r²SCAN perturbation theory to third order, for the electrons at low frequency with the ions held, on the structure from r²SCAN+rVV10", "program": "The DFT code, with our own scripts for the figures over directions", "known_error": "In our tests on CdTe, ZnGeP₂, GaAs and ZnO, whose gaps in r²SCAN are under 1.5 eV, the largest entries were 1.2, 1.2, 1.35 and 3.2 times those measured with infrared light (ZnO's by Zu et al., arXiv:2304.14532), and a smaller entry was far rougher."}, "notes": ["The response has local fields but no excitons, and keeps r²SCAN's own gap, which is about 0.9 eV on its k-mesh, though a mesh can miss the band edges.", "d is half of χ⁽²⁾, in Voigt's notation with x, y and z along a, b and c. Symmetry, and Kleinman's at low frequency, gives the entries that aren't listed, and all change sign in the inverted crystal.", "A powder's d is Kurtz and Perry's root mean square over orientations, which ignores phase matching. The largest d is a size, without its sign.", "The values leave out spin–orbit coupling.", "The remaining notes are on the crystal's structure and ground state.", "r²SCAN+rVV10 puts Cu's and Ag's filled d levels too high, so such a compound's gap is typically 0.6 to 1.1 eV too narrow, and can close."], "values": {"powder_d_pm_per_V": 85.2, "largest_d_with_pump_and_harmonic_polarised_alike_pm_per_V": 116, "light_polarised_for_that_d": "at θ = 55° from z and φ = 22° from x", "d_pm_per_V": {"d31": 71.7, "d14": 70.9}, "refractive_indices_for_light_polarised": {"across c": 2.877, "along c": 2.879}, "miller_ratio_pm_per_V": 0.221}, "structure": {"cell": {"a": 5.965, "c": 10.844}, "sites": [["Ag", "2a", 0, 0, 0], ["Ag", "2c", 0, 0.5, 0.25], ["Be", "2b", 0, 0, 0.5], ["Sn", "2d", 0, 0.5, 0.75], ["Se", "8g", 0.2159, 0.227, 0.6127]], "relaxed_in": "r²SCAN+rVV10", "starting_structure": "a calculated one from the Alexandria database"}, "ground_state": {"method": "r²SCAN+rVV10", "program": "dft", "energy_above_hull_meV_per_atom": 15, "magnetic_order": "none"}, "notes_on_the_results": {"notes": ["Miller's ratio is the powder's d over the cube of the mean linear susceptibility. The run bounds its own numerical error at 0.08 pm/V in an entry of d."]}, "run_times": {"this_property": ["r²SCAN DFPT Raman tensors and χ⁽²⁾ with their ground state (8 atoms, 4×4×4 k-mesh, 10×10×10 k-mesh for the density and further k-points of its own for the field's response): 11 min on 16 vCPUs (AMD EPYC)."]}}